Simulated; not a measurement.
{"formula": "SrTiN2", "space_group": "P4/nmm", "property": "point defect", "of": {"defect": "Ti on Sr's site"}, "method": {"name": "r²SCAN supercell at one k-point, searched from several starting structures in PBEsol, relaxed in VASP, given its energies by single points in our DFT code, corrected for its size, and set against HSE06's band edges", "program": "VASP 6.6.1 for the supercells' structures, with our DFT code for their energies, our DFT code for the band edges and the permittivity, and pydefect 0.10.1 for the correction", "known_error": "This sort of defect wasn't checked systematically, but donors' levels deeper than 0.1 eV were 0.4 eV from measured ones on average, and anion vacancies' 0.6 eV; formation energies were 0.5 eV off for Schottky and Frenkel pairs, nearly all in halides, and a like calculation of neutral oxygen vacancies was 0.8 eV off. All those tests but the oxygen vacancies' had VASP's energies for the supercells, and not our DFT code's. The cells weren't relaxed again in our DFT code, which would usually change the energies only slightly. A capture's relaxation and emission peak are more sensitive to that."}, "notes": ["Charges from +2 to 0 were calculated, in a supercell of 64 atoms whose images lie 10.9 Å apart. There, at one mean-value k-point, away from Γ, VASP relaxed twelve defect structures with PBEsol, and then, with r²SCAN, the best at each charge that the defect held. A relaxation stops, often at its first step in the second functional, once it is predicted to gain under 4 meV more in the first or 8 meV in the second, and that gain is counted. One that runs out of steps may have up to 50 meV left. The size correction (after Kumagai and Oba) uses a static permittivity of 19 to 28 by axis.", "Where Ti has a partly filled d or f shell, its levels are less sure, since r²SCAN misplaces such a shell.", "Each charge's spin was chosen at a k-point that splits degenerate levels, and in PBEsol unless another came close there, so a higher one may be the true one. Only the nearest neighbours are listed, so longer bonds may be left out.", "The remaining notes are on the crystal's structure and ground state.", "The gap in r²SCAN is typically 20 to 30% too narrow, by our tests."], "caution": "Some of these results are doubtful; see the notes after them.", "values": {"host_band_gap_eV": 1.96, "stable_charges": [2, 1, 0], "further_charges_may_be_stable": true, "transition_levels": [{"charges": "+2/+1", "above_valence_band_eV": 1.62, "below_conduction_band_eV": 0.34}, {"charges": "+1/0", "above_valence_band_eV": null, "below_conduction_band_eV": null}], "formation_energy_with_fermi_level_at_valence_band_top_eV": {"+2": -0.48, "+1": 1.14, "0": null}, "formation_energy_with_fermi_level_in_mid_gap_eV": 1.48, "growth_for_these_energies": {"favours_the_defect": "most", "chemical_potentials_from_elements_at_0_K_eV": {"Ti": -1.33, "Sr": 0.0}, "in_equilibrium_with": ["solid TiN from the Materials Project"]}, "opposite_growth": {"chemical_potentials_from_elements_at_0_K_eV": {"Ti": -3.71, "Sr": -0.67}, "in_equilibrium_with": ["N₂ gas at 1000 K and 1 bar", "solid Sr₅Ti₂N₆ (structure by analogy)"], "adds_to_formation_energy_eV": 1.71}, "unpaired_electrons": {"+2": 0, "+1": 1}, "capture_of_a_carrier": {"charge_before": 1, "captures": "hole", "zero_phonon_line_eV": 1.62, "relaxation_energy_eV": null, "mean_phonon_energy_meV": null, "huang_rhys_factor": null, "classical_barrier_to_nonradiative_capture_eV": null, "emission_peak_if_radiative_eV": null, "emission_width_at_300_K_eV": null}}, "structure": {"origin_choice": 2, "cell": {"a": 3.879, "c": 7.706}, "sites": [["Sr", "2c", 0.25, 0.25, 0.3382], ["Ti", "2c", 0.25, 0.25, 0.9133], ["N", "2a", 0.75, 0.25, 0], ["N", "2c", 0.25, 0.25, 0.6765]], "relaxed_in": "r²SCAN", "starting_structure": "a calculated one from the Materials Project"}, "ground_state": {"method": "r²SCAN", "program": "our DFT code", "energy_above_hull_meV_per_atom": 0, "magnetic_order": "none"}, "notes_on_the_results": {"notes": ["Aligned by the mean electrostatic potential, HSE06's valence-band top lies 0.46 eV below r²SCAN's, and its conduction-band bottom 0.32 eV above r²SCAN's, whose gap is 1.17 eV with the supercell's settings. Unless it is said below, a deep level stays put while those edges move, so its depth changes by that edge's shift.", "The formation energies and levels are from single points in our DFT code with r²SCAN, at the same k-point, on the structures that VASP relaxed: the perfect cell's and the defect's at charges of +2, +1 and 0, and also as the trapped electron distorts it. The elements' energies are our DFT code's too, as the chemical potentials are. The structures, the spins, the orbitals that decide which states count, the band masses and the relaxation that follows a capture are VASP's. So are r²SCAN's own gap and band edges above.", "The level (+1/0) isn't given: a further electron may well be held like the one before it, but this method can't show how deeply. It isn't known whether the defect can turn negative.", "At a charge of +2, it has 4 N at 1.94 to 2.20 Å, where Sr had 5 N at 2.61 to 2.75 Å (of which 1 N is now 3.33 Å away), and lies 0.6 Å off the site. At a charge of +1, with one unpaired electron and 75% of the atoms' spin on one Ti, it has 3 N at 1.99 to 2.05 Å, where Sr had 5 N at 2.61 to 2.75 Å (of which 2 N are now 3.34 Å away), and lies 0.7 Å off the site.", "At a charge of +1 the defect can capture a hole from the valence-band top, which frees 1.62 eV. The energy that the atoms then give to phonons is too sensitive to the small forces that were left on the initial structure, so it isn't given, and nor is what follows from it. Any error in HSE06's gap passes into these energies. Transitions within Ti's own d or f shells weren't calculated.", "These further numbers aren't settled. By r²SCAN's own states, at +2, +1 and 0, (+1/0) lies 0.55 eV inside the conduction band. A carrier in a wide orbital is counted from its band edge there, and moves with it from r²SCAN to HSE06. The energy of so spread an electron depends on the cell. At its one k-point, the perfect crystal's lowest empty level lies 0.70 eV above the conduction-band bottom.", "These numbers aren't settled, and are only for information. With the Fermi level at the valence-band top, the formation energy came out at 3.09 eV or less at a charge of 0. A bound isn't a run's energy, but that of the next charge with a weakly bound carrier added.", "N₂ is taken as no richer than at 1000 K and 1 bar, and all else is at 0 K. With the Fermi level less than 0.24 eV above the valence-band top its energy is below zero, so it would form until it had pushed the Fermi level back."]}, "run_times": {"this_property": ["Our DFT code, r²SCAN single point, 6 runs: from 4 s (8 atoms, 72 k-points) to 63 s (64 atoms, 1 k-point, spin-polarised, charged cell) on 4 vCPUs, summing to 3.3 min.", "Our DFT code, HSE06 single point with band energies (8 atoms, 128 k-points, bands at 4 k-points): 36 s on 16 vCPUs (Intel Xeon).", "Our DFT code, r²SCAN single point with band energies, 2 runs (8 atoms, 216 k-points): 6 s (bands at 4 k-points) and 8 s (bands at 18 k-points) on 4 vCPUs (Intel Xeon).", "Our DFT code, r²SCAN DFPT Γ-point phonons, permittivity and Born charges with their ground state (8 atoms, 192 k-points, further k-points of its own for the field's response): 53 s on 4 vCPUs (Intel Xeon 6975P-C).", "pydefect, finite-size charge corrections, 14 runs: 2 to 4 s each on 4 vCPUs, summing to 34 s.", "Its runs, timed or not, include those on the perfect crystal, and any on an element, but not those behind its hull of competing phases."]}}